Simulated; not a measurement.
{"formula": "C16H6O8Pb2", "space_group": "C2/m", "property": "one free layer's structure and bands, and the energy to peel it off the crystal", "method": {"name": "r²SCAN+rVV10, with HSE06 for the gap that is marked so", "program": "dft", "known_error": "In our tests its exfoliation energies lay within the wide scatter of measurements for three crystals and 35% under the one measurement for a fourth, the gaps of 11 monolayers were on average a fifth narrower than tunnelling spectra give on a substrate (which itself narrows them), and the ionisation energies of three dichalcogenides were within 0.15 eV of the usual values on a substrate, so that with the narrow gaps their affinities came out 0.4 to 0.6 eV too large, while wide-gap BN's ionisation energy was 1.5 eV too small. Those tests were all without HSE06."}, "notes": ["Here k is in the reciprocal vectors of the layer's cell.", "The layer's other figures leave out spin–orbit coupling.", "The shortest contact between the crystal's layers is O–O.", "The layer was relaxed with about 14 Å of vacuum between its images, keeping its symmetry, and wasn't tested for distortions or unstable vibrations. Its cell is converged to about 0.3% by its stress, with any steps made between relaxations in fixed cells.", "The space group and the ground state are the bulk crystal's, as are the sizes of the errors in the later notes, though their warnings about the method hold for the layer too.", "The remaining notes are on the crystal's structure and ground state.", "The gap in r²SCAN+rVV10 is typically 20 to 30% too narrow, by our tests."], "caution": "Some of these results are doubtful; see the notes after them.", "values": {"exfoliation_energy_meV_per_Å2": 27.9, "exfoliation_energy_meV_per_atom": 32, "exfoliation_energy_without_relaxing_the_layer_meV_per_Å2": 33.5, "layer_band_gap_eV": 2.68, "layer_gap_is_direct": true, "layer_valence_top_at": "k = (0.5, 0)", "layer_conduction_bottom_at": "k = (0.5, 0)", "layer_band_gap_hse06_eV": 3.29, "layer_band_gap_with_spin_orbit_eV": 2.65, "layer_ionisation_energy_eV": 5.09, "layer_electron_affinity_eV": 2.41, "layer_magnetic_order": "none", "layer_thickness_between_outermost_nuclei_Å": 8.22, "layer_strain_when_freed_percent": {"least": -1.7, "greatest": 4.2}, "layer_spacing_in_the_crystal_Å": 9.34, "shortest_contact_between_layers_Å": 2.79}, "structure": {"free_layer": {"layer_group_in_its_standard_setting": "p112/m", "cell": {"a": 4.536, "b": 8.397, "gamma": 91.35}, "columns": ["element", "x", "y", "height_Å"], "atoms": [["Pb", 0.0, 0.0, -4.11], ["Pb", 0.0, 0.0, 4.11], ["H", 0.1319, 0.41, -2.156], ["H", 0.8681, 0.59, -2.156], ["H", 0.2892, 0.8879, 0.0], ["H", 0.7108, 0.1121, 0.0], ["H", 0.1319, 0.41, 2.156], ["H", 0.8681, 0.59, 2.156], ["C", 0.4612, 0.8136, -2.47], ["C", 0.5388, 0.1864, -2.47], ["C", 0.4248, 0.2538, -1.2], ["C", 0.5753, 0.7462, -1.2], ["C", 0.2119, 0.3703, -1.196], ["C", 0.7881, 0.6297, -1.196], ["C", 0.1074, 0.4348, 0.0], ["C", 0.4613, 0.8011, 0.0], ["C", 0.5387, 0.1989, 0.0], ["C", 0.8926, 0.5652, 0.0], ["C", 0.2119, 0.3703, 1.196], ["C", 0.7881, 0.6297, 1.196], ["C", 0.4248, 0.2538, 1.2], ["C", 0.5753, 0.7462, 1.2], ["C", 0.4612, 0.8136, 2.47], ["C", 0.5388, 0.1864, 2.47], ["O", 0.397, 0.1948, -3.55], ["O", 0.603, 0.8052, -3.55], ["O", 0.2125, 0.88, -2.366], ["O", 0.7875, 0.12, -2.366], ["O", 0.2125, 0.88, 2.366], ["O", 0.7875, 0.12, 2.366], ["O", 0.397, 0.1948, 3.55], ["O", 0.603, 0.8052, 3.55]], "relaxed_in": "r²SCAN+rVV10"}, "bulk_crystal": {"cell": {"a": 9.13, "b": 18.686, "c": 4.608, "beta": 117.89}, "sites": [["Pb", "4g", 0, 0.2254, 0], ["H", "4i", 0.113, 0, 0.396], ["H", "8j", 0.0911, 0.3847, 0.7246], ["C", "4i", 0.1986, 0, 0.6556], ["C", "4i", 0.4344, 0, 0.3263], ["C", "8j", 0.1305, 0.4361, 0.8449], ["C", "8j", 0.1889, 0.1323, 0.6407], ["C", "8j", 0.2466, 0.4358, 0.1757], ["O", "8j", 0.1202, 0.1274, 0.3308], ["O", "8j", 0.2047, 0.1908, 0.7917]], "relaxed_in": "r²SCAN+rVV10", "starting_structure": "a measured one from the Crystallography Open Database"}}, "ground_state": {"method": "r²SCAN+rVV10", "program": "dft", "energy_above_hull_meV_per_atom": 172, "magnetic_order": "none"}, "notes_on_the_results": {"notes": ["Where the edges lie is less sure than the gap, since other valleys may come close.", "In HSE06, by the DFT code, at the same positions and without spin–orbit coupling, the layer's gap is 3.29 eV, direct or nearly so. The crystal's gap in HSE06 is 3.25 eV.", "In the DFT code's r²SCAN+rVV10, the layer's gap is 2.65 eV with spin–orbit coupling and 2.68 eV without."]}, "run_times": {"this_property": ["r²SCAN+rVV10 single point, 9 runs (32 atoms): from 7 s (15 k-points, cell with vacuum) to 10 s (45 k-points) on 16 vCPUs (AMD EPYC), summing to 75 s.", "r²SCAN+rVV10 single point (32 atoms, 10 k-points, cell with vacuum): 22 s on 4 vCPUs (AMD EPYC).", "r²SCAN+rVV10 relaxation in a fixed cell, 8 runs (32 atoms): from 10 s (15 k-points, cell with vacuum, 5 steps) to 22 s (15 k-points, cell with vacuum, 8 steps) on 16 vCPUs (AMD EPYC), summing to 2.0 min.", "r²SCAN+rVV10 single point with band energies, 4 runs (32 atoms, 15 k-points, cell with vacuum): from 11 s (bands at 10 k-points) to 20 s (bands at 52 k-points) on 16 vCPUs (AMD EPYC), summing to 63 s.", "HSE06 single point with band energies (32 atoms, 10 k-points, bands at 2 k-points, cell with vacuum): 34 s on 32 vCPUs (AMD EPYC).", "HSE06 single point with band energies (32 atoms, 36 k-points, bands at 1 k-point): 34 s on 16 vCPUs (AMD EPYC).", "r²SCAN+rVV10+SOC single point with band energies (32 atoms, 10 k-points, bands at 12 k-points, cell with vacuum): 26 s on 16 vCPUs (AMD EPYC).", "Together these used 1.7 vCPU-hours."]}}